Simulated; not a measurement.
{"formula": "NiO2", "space_group": "P-3m1", "property": "infrared spectrum", "method": {"name": "r²SCAN+U+rVV10 (U = 2.4 eV on Ni), from the harmonic vibrations at Γ and the Born charges, with the response to a field in r²SCAN+U (U = 2.4 eV on Ni)", "program": "dft", "known_error": "In our tests of r²SCAN on 200 measured infrared and Raman lines of 41 crystals, half of the frequencies were within 1.6% and nine in ten within 7%, soft ones worst, but no intensity was compared with a measurement."}, "notes": ["By symmetry, the optical modes are A1g + Eg, seen in Raman spectra alone; and A2u + Eu, seen in infrared spectra alone.", "The lines are at their harmonic, transverse frequencies. Stability away from Γ wasn't calculated. Intensities are areas, averaged over directions and for a mole of the formula as it's written. A relative one has the largest as 100, and is null where symmetry forbids the line. Brackets give the direction of the field that is absorbed. Only the main shares of the kinetic energy are given. A line with no motion named may still stretch bonds.", "The remaining notes are on the crystal's structure and ground state.", "In a compound of low-spin Fe, Co or Ni without moments, the gap in r²SCAN+U+rVV10 can be too wide as well as too narrow."], "structure": {"cell": {"a": 2.77, "c": 4.349}, "sites": [["Ni", "1a", 0, 0, 0], ["O", "2d", "1/3", "2/3", 0.2171]], "relaxed_in": "r²SCAN+U+rVV10 (U = 2.4 eV on Ni)", "starting_structure": "a calculated one from the Materials Project"}, "values": {"infrared_active_lines": 2, "strongest_line_cm-1": 600, "its_intensity_km_per_mol": 1834, "total_intensity_km_per_mol": 1848, "highest_polar_longitudinal_frequency_cm-1": 698, "lines": [{"frequency_cm-1": 546, "symmetry": "Eg", "relative_intensity": null, "raman_active": true, "kinetic_energy": "O 100%"}, {"frequency_cm-1": 600, "symmetry": "Eu (⊥ c)", "relative_intensity": 100, "raman_active": false, "kinetic_energy": "O 65%, Ni 35%", "motion": "stretches Ni–O"}, {"frequency_cm-1": 603, "symmetry": "A1g", "relative_intensity": null, "raman_active": true, "kinetic_energy": "O 100%"}, {"frequency_cm-1": 692, "symmetry": "A2u (∥ c)", "relative_intensity": 0, "raman_active": false, "kinetic_energy": "O 65%, Ni 35%"}]}, "ground_state": {"method": "r²SCAN+U+rVV10", "program": "dft", "energy_above_hull_meV_per_atom": 151, "magnetic_order": "none"}, "notes_on_the_results": {"notes": ["The Born charges, as means over directions and each element's atoms, are 3.12 for Ni and −1.56 for O."]}, "run_times": {"this_property": ["r²SCAN+U+rVV10 finite-difference Γ-point phonons with their ground state (3 atoms, 600 k-points): 1.9 min on 4 vCPUs (Intel Xeon).", "r²SCAN+U DFPT permittivity and Born charges with their ground state (3 atoms, 600 k-points, 600-point k-mesh for the field's response in a reduced basis): 1.7 min on 4 vCPUs (Intel Xeon).", "Together these used 15 vCPU-minutes."]}}